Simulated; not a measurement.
{"material": "amorphous Hf₇₁Ta₂₉ oxide", "family": "amorphous high-κ oxides", "design": {"base": "Hf", "second": "Ta", "second_percent": 29, "third": null, "third_percent": 0, "fourth": null, "fourth_percent": 0, "nitrogen": 0}, "nominal_atomic_percent": {"Hf": 22.58, "O": 68.2, "Ta": 9.22}, "method": "One cell of this glass, which learned potentials quenched from the melt and DFT then relaxed. One cell's values scatter about the glass's. Springs kept the hot anions from pairing. So fast a quench leaves more disorder than a real glass has, and the composition may really crystallise or unmix. VASP then calculated the cells in r²SCAN+rVV10 at one k-point, without spin. A cell counts as relaxed if no force is over 0.15 eV/Å. A learned potential proposes how the ions follow a strain or a field, and directions in which it slides are pinned. That can leave one cell's modulus a fifth too high. The moduli are Voigt's averages, an upper bound. Neighbours are counted within 1.32 times the cation's usual distance to its three nearest anions, and their means are over the cations. The mean bond length averages each kind of bond's median. The formation energy is from the elements' crystals and molecules, whose runs had their own cutoff and k-meshes, with no correction. The electrons' responses are plain r²SCAN's. The spectrum is of independent electrons on a finer mesh, with the empty bands raised by HSE06's shift. Tauc's line is fitted where α is 30,000 to 200,000 per cm, and no gap is given where it ends well below the cells' lowest transitions. The index is at 633 nm, from ε∞ in a finite field, with that spectrum's dispersion.", "check_against_measurements": {"summary": "Against measurements on dense films and bulk glasses of oxides and oxynitrides, this method's mean error, and its root-mean-square error in a change, were: density 1% low and 5% (45 cases); Young's modulus 18% low and 21% (29 cases); index 1% high and 3% (34 cases); dielectric constant κ 3% low and 37% (76 cases); Tauc gap 13% low and 23% (31 cases, and 1 with no value). Over amorphous materials of all sorts, they were 1% high and 2% for 50 bond lengths, and 1% high and 13% for 53 coordination numbers. No formation energy or thermal conductivity was compared.", "properties": {"density": {"bar": "met", "least_change_taken_as_resolved": "12%"}, "Young's modulus": {"bar": "missed, with an error in a change of 21% (23% among films), against a bar of 11% and 64% for predicting no change", "least_change_taken_as_resolved": "26%"}, "refractive index": {"bar": "missed, with an error in a change of 4.1% among films, against a bar of 3.5% and 19% for predicting no change", "least_change_taken_as_resolved": "7%"}, "dielectric constant κ": {"bar": "missed, with an error in a change of 37% (45% among films), against a bar of 15% and 90% for predicting no change", "least_change_taken_as_resolved": "57%"}, "Tauc gap": {"bar": "missed, with an error in a change of 23%, against a bar of 9% and 39% for predicting no change", "least_change_taken_as_resolved": "26%"}, "mean bond length": {"bar": "missed, with an error in a change of 2.7% among films, against a bar of 2% and 22% for predicting no change", "least_change_taken_as_resolved": "4%"}, "mean coordination number": {"bar": "missed, with an error in a change of 13% (15% among films), against a bar of 10% and 69% for predicting no change", "least_change_taken_as_resolved": "17%"}}}, "atoms_in_the_cell": {"Hf": 22, "O": 69, "Ta": 10}, "density_g_per_cm3": 9.584, "youngs_modulus_gpa": 155.106, "mean_coordination": 6.844, "mean_bond_length_angstrom": 2.103, "formation_energy_ev_per_atom": -3.505, "bulk_modulus_gpa": 163.631, "shear_modulus_gpa": 57.789, "failures": [], "structure_from_the_learned_potential": {"cubic_cell_side_angstrom": 10.614, "positions_angstrom": {"Hf": [[9.509, 1.76, 1.317], [1.02, 6.218, 1.606], [6.859, 1.691, 7.69], [10.165, 3.734, 9.536], [0.738, 9.227, 3.169], [6.542, 1.803, 2.628], [9.277, 6.771, 8.436], [3.645, 6.655, 3.838], [2.078, 1.389, 1.664], [8.908, 10.042, 6.66], [4.798, 2.008, 10.549], [7.35, 7.122, 5.798], [4.445, 9.749, 2.587], [3.342, 10.074, 9.133], [5.22, 9.815, 5.682], [5.443, 4.251, 5.344], [9.916, 1.343, 4.611], [6.871, 10.062, 10.211], [2.034, 0.025, 5.828], [1.326, 3.842, 4.2], [2.768, 4.682, 9.762], [7.914, 9.506, 3.449]], "O": [[1.779, 2.39, 5.752], [8.442, 8.181, 7.365], [3.9, 8.053, 9.095], [4.767, 8.358, 4.191], [4.738, 9.446, 0.316], [7.667, 5.145, 4.807], [5.786, 3.417, 1.281], [9.469, 8.846, 2.108], [8.189, 1.118, 5.91], [2.389, 5.064, 2.578], [2.975, 6.347, 0.305], [9.543, 6.983, 5.313], [2.723, 0.887, 7.698], [7.794, 10.599, 8.352], [0.48, 7.366, 7.641], [7.807, 5.797, 7.255], [8.468, 0.916, 2.981], [0.386, 0.147, 1.519], [10.454, 4.983, 3.219], [1.272, 9.734, 9.452], [6.114, 0.026, 3.615], [9.588, 9.814, 4.516], [6.395, 3.037, 9.325], [2.53, 10.027, 2.296], [0.486, 2.354, 0.193], [5.061, 5.436, 2.995], [4.482, 1.248, 1.928], [2.667, 2.59, 3.19], [5.552, 0.901, 6.525], [10.057, 4.971, 7.778], [4.23, 7.706, 1.973], [3.82, 3.048, 9.065], [1.127, 5.232, 5.612], [9.004, 0.069, 0.037], [7.074, 9.223, 1.588], [9.266, 8.039, 10.156], [5.401, 2.922, 3.829], [5.328, 6.204, 5.797], [1.207, 8.872, 5.263], [7.286, 9.167, 5.364], [6.71, 1.113, 0.695], [6.671, 7.773, 10.363], [6.931, 3.401, 6.506], [0.105, 2.394, 2.896], [1.003, 8.181, 1.08], [1.608, 7.318, 3.399], [5.398, 5.579, 10.224], [3.274, 3.413, 0.815], [9.575, 6.336, 1.571], [3.656, 10.593, 4.638], [5.774, 8.175, 7.022], [3.484, 9.278, 7.004], [3.507, 5.719, 8.151], [8.439, 5.369, 9.748], [3.473, 4.55, 4.555], [7.747, 7.331, 3.291], [2.998, 0.911, 10.497], [4.315, 3.355, 6.641], [9.855, 3.317, 5.29], [8.633, 3.201, 0.229], [1.084, 0.464, 4.057], [5.341, 0.514, 9.141], [7.29, 5.656, 1.516], [8.077, 3.414, 2.765], [2.884, 7.042, 5.772], [0.777, 5.127, 10.449], [1.453, 3.626, 8.459], [0.034, 0.406, 6.516], [8.877, 2.806, 8.033]], "Ta": [[0.729, 7.041, 5.824], [4.637, 7.376, 0.154], [8.054, 7.513, 1.218], [10.559, 9.447, 0.102], [2.748, 2.733, 7.377], [6.922, 4.452, 10.494], [4.081, 7.248, 7.198], [4.07, 3.851, 2.595], [8.557, 5.188, 3.068], [8.753, 4.101, 6.633]]}}, "structure_relaxed_by_dft": {"cubic_cell_side_angstrom": 10.583, "positions_angstrom": {"Hf": [[9.492, 1.748, 1.307], [1.014, 6.195, 1.6], [6.824, 1.717, 7.677], [10.128, 3.7, 9.491], [0.722, 9.187, 3.163], [6.536, 1.802, 2.636], [9.253, 6.753, 8.404], [3.645, 6.623, 3.838], [2.084, 1.339, 1.729], [8.877, 10.043, 6.642], [4.76, 2.0, 10.52], [7.317, 7.122, 5.783], [4.454, 9.699, 2.574], [3.318, 10.063, 9.094], [5.223, 9.794, 5.661], [5.441, 4.255, 5.296], [9.907, 1.358, 4.599], [6.842, 10.035, 10.18], [2.05, 0.03, 5.787], [1.343, 3.837, 4.196], [2.732, 4.665, 9.73], [7.892, 9.475, 3.435]], "O": [[1.749, 2.369, 5.71], [8.45, 8.169, 7.316], [3.894, 8.053, 9.05], [4.793, 8.318, 4.181], [4.72, 9.402, 0.332], [7.618, 5.128, 4.811], [5.767, 3.399, 1.307], [9.411, 8.82, 2.074], [8.171, 1.145, 5.862], [2.454, 5.094, 2.553], [2.914, 6.364, 0.269], [9.51, 6.913, 5.249], [2.725, 0.888, 7.657], [7.766, 0.005, 8.323], [0.483, 7.346, 7.599], [7.783, 5.796, 7.234], [8.455, 0.918, 2.969], [0.377, 0.137, 1.517], [10.469, 4.971, 3.18], [1.258, 9.683, 9.405], [6.104, 0.022, 3.609], [9.577, 9.788, 4.482], [6.351, 3.031, 9.311], [2.531, 9.942, 2.287], [0.476, 2.336, 0.172], [5.117, 5.378, 3.101], [4.446, 1.234, 1.928], [2.692, 2.587, 3.206], [5.531, 0.912, 6.508], [10.025, 4.956, 7.751], [4.225, 7.634, 1.984], [3.784, 3.036, 9.029], [1.139, 5.2, 5.624], [8.954, 0.057, 0.041], [7.007, 9.192, 1.592], [9.242, 8.002, 10.122], [5.376, 2.869, 3.84], [5.299, 6.194, 5.816], [1.204, 8.856, 5.243], [7.281, 9.166, 5.359], [6.67, 1.104, 0.706], [6.662, 7.759, 10.305], [6.896, 3.404, 6.492], [0.144, 2.389, 2.875], [0.992, 8.158, 1.102], [1.57, 7.275, 3.422], [5.366, 5.555, 10.248], [3.275, 3.425, 0.809], [9.541, 6.33, 1.579], [3.664, 10.555, 4.595], [5.78, 8.17, 7.014], [3.481, 9.257, 6.96], [3.48, 5.702, 8.131], [8.399, 5.358, 9.716], [3.45, 4.54, 4.561], [7.71, 7.311, 3.299], [2.972, 0.895, 10.487], [4.309, 3.348, 6.602], [9.833, 3.337, 5.246], [8.585, 3.183, 0.231], [1.11, 0.465, 4.0], [5.306, 0.505, 9.12], [7.276, 5.648, 1.53], [8.066, 3.421, 2.771], [2.873, 7.024, 5.746], [0.743, 5.104, 10.428], [1.426, 3.613, 8.432], [0.046, 0.416, 6.472], [8.83, 2.8, 8.009]], "Ta": [[0.737, 7.014, 5.779], [4.596, 7.345, 0.148], [8.014, 7.496, 1.196], [10.522, 9.414, 0.104], [2.74, 2.741, 7.338], [6.919, 4.42, 10.496], [4.075, 7.23, 7.172], [4.073, 3.828, 2.59], [8.558, 5.204, 3.083], [8.715, 4.111, 6.592]]}}, "run_times": ["melt and quench on the learned potential PET-MAD-S 1.6 (with VASP's single points, to correct its pressure), 5 runs (97 to 104 atoms): 4,919 to 8,548 s each on 4 vCPUs (AMD EPYC).", "r²SCAN+rVV10 relaxation in VASP, 6 runs (97 to 104 atoms): 512 to 901 s each on 16 vCPUs (AMD EPYC).", "r²SCAN response to a field in VASP, 4 runs (97 to 104 atoms): 1,697 to 2,382 s each on 16 vCPUs (AMD EPYC).", "r²SCAN+rVV10 force constants in VASP, 4 runs (97 to 104 atoms): 604 to 1,343 s each on 16 vCPUs (AMD EPYC).", "r²SCAN+rVV10 elastic constants in VASP, 6 runs (97 to 104 atoms): 888 to 1,805 s each on 16 vCPUs (AMD EPYC, Intel Xeon).", "HSE06 levels in VASP, 4 runs (97 to 104 atoms): 205 to 303 s each on 16 vCPUs (AMD EPYC, Intel Xeon).", "r²SCAN optical spectrum in VASP, 4 runs (97 to 104 atoms): 766 to 1,106 s each on 16 vCPUs (AMD EPYC).", "melt and quench on the learned potential PET-MAD-S 1.6 (104 atoms): 4,305 s on 4 vCPUs (Intel Xeon)."]}